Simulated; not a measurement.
{"formula": "SrC2O2N2", "space_group": "R3c", "property": "Bader charges", "method": {"name": "r²SCAN, with Bader's analysis of the density", "program": "our DFT code", "known_error": "In our tests on over 100 crystals, our DFT code's and VASP's mean charges of an element differed by 0.01 e in the median, and by about 0.3 e at most, in perchlorates, where our DFT code's match a calculation with all the electrons."}, "notes": ["A Bader charge is not an oxidation state: in a salt it's usually smaller, and in an alloy it also counts how the atoms share the space.", "Our own script averages the atoms' charges, and gives any maximum of the density on a bond between two like atoms of a non-metal or metalloid to those atoms.", "The remaining notes are on the crystal's structure and ground state.", "The gap in r²SCAN is typically 20 to 30% too narrow, by our tests."], "structure": {"cell": {"a": 11.914, "c": 12.56}, "sites": [["Sr", "18b", 0.0049, 0.3573, 0], ["C", "18b", 0.1204, 0.022, 0.1416], ["C", "18b", 0.1263, 0.0423, 0.8811], ["O", "18b", 0.141, 0.4278, 0.8132], ["O", "18b", 0.1704, 0.4175, 0.5421], ["N", "18b", 0.023, 0.1247, 0.6405], ["N", "18b", 0.0442, 0.1306, 0.3827]], "relaxed_in": "r²SCAN", "starting_structure": "a measured one from the Crystallography Open Database"}, "values": {"mean_charges_e": {"Sr": 1.69, "C": 1.85, "O": -1.34, "N": -1.36}, "mean_basin_volumes_Å3": {"Sr": 17.8, "C": 4.0, "O": 15.9, "N": 14.1}}, "ground_state": {"method": "r²SCAN", "program": "our DFT code", "energy_above_hull_meV_per_atom": 0, "magnetic_order": "none"}, "run_times": {"this_property": ["Our DFT code, r²SCAN single point with Bader charges (42 atoms, 108 k-points): 26 s on 16 vCPUs (AMD EPYC)."]}}